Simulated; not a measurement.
{"formula": "RbKSb2O4", "space_group": "C2", "property": "refractive index and optical absorption", "method": {"name": "r²SCAN by independent particles, moved to HSE06's gap, without excitons, local fields, phonons or spin–orbit coupling", "program": "dft", "known_error": "In our tests on 54 crystals with direct gaps over 1.2 eV, it missed the refractive index measured below the gap by 3% on average, while Abbe numbers were about a quarter too high, and absorption near the edge was often only half the measured."}, "notes": ["If p, d or f levels of Sb form a band edge, spin–orbit coupling mixes them, which can brighten a weak or forbidden transition, though not one that parity forbids, and can shrink the spread between polarisations.", "The onsets share the error of HSE06's gap. In our tests on 31 oxides and halides of Zn, Cd, Ga, In, Ge, Sn or Sb, HSE06's gap was nearly always narrower than the measured one, by 0.55 eV on average.", "Coordinates of k are in the reciprocal axes of the conventional cell.", "The remaining notes are on the crystal's structure and ground state.", "The gap in r²SCAN is typically 20 to 30% too narrow, by our tests."], "structure": {"cell": {"a": 7.936, "b": 8.74, "c": 5.594, "beta": 124.07}, "sites": [["Rb", "2a", 0, 0, 0], ["K", "2b", 0, 0.2755, 0.5], ["Sb", "2a", 0, 0.55, 0], ["Sb", "2b", 0, 0.7354, 0.5], ["O", "4c", 0.1778, 0.5949, 0.4621], ["O", "4c", 0.1795, 0.6915, 0.9664]], "relaxed_in": "r²SCAN", "starting_structure": "a calculated one from the Open Quantum Materials Database"}, "values": {"refractive_index_at_long_wavelengths": 1.89, "electronic_permittivity": 3.57, "refractive_index_at_589_nm": 1.95, "refractive_index_at_589_nm_by_polarisation": {"along b": 1.86, "nearly perpendicular to the bc plane": 1.94, "at 9° from c": 2.04}, "birefringence_at_long_wavelengths": 0.165, "birefringence_at_589_nm": 0.186, "abbe_number": 20, "onset_of_direct_absorption_at_1_per_μm_eV": 3.43, "onset_above_band_gap_eV": 0.33, "onset_of_direct_absorption_at_10_per_μm_eV": 4.55, "direct_absorption_at_589_nm_per_μm": 0, "efficiency_of_an_ideal_solar_cell_0.5_μm_thick_by_direct_absorption_percent": 1.8}, "ground_state": {"method": "r²SCAN", "program": "dft", "energy_above_hull_meV_per_atom": 5, "magnetic_order": "none"}, "notes_on_the_results": {"notes": ["Every transition is moved up by 0.65 eV, which makes the least direct gap 3.11 eV, as in HSE06. That is also its band gap, to within 0.02 eV.", "The transition across r²SCAN's least direct gap, at the zone-boundary point k = (0, 1, 0), is forbidden or nearly so: its Kane energy 2|p|²/m is under 0.01 eV. The first transition at that point whose mean Kane energy is 1 eV or more lies 1.10 eV higher.", "Direct absorption that is under 1 per μm, but can still matter in a thick piece, begins at the least direct gap of 3.11 eV.", "Some polarisation reaches 1 per μm at 3.31 eV, and at 4.18 eV all of them do, a spread of 0.87 eV. The first polarisation lies perpendicular to the bc plane and the last along c, 90° apart.", "Up to 10 eV, the mean ε₂, smoothed by 0.1 eV, has peaks of 3.7 at 5.0 eV, 4.5 at 6.9 eV and 2.8 at 9.0 eV.", "Sunlight (AM1.5G) offers 1.4 mA/cm² above the band gap of 3.10 eV, of which a film 500 nm thick on a mirror, with no reflection at its front, absorbs 0.7. With only the radiative loss of a perfect absorber with that gap, a film's efficiency would be 1.8%."]}, "run_times": {"this_property": ["HSE06 single point with band energies (8 atoms, 60 k-points, bands at 3 k-points): 25 s on 16 vCPUs (Intel Xeon).", "r²SCAN single point with independent-particle optics (8 atoms, 5×5×5 k-mesh, 68 bands, k·p interpolation between the k-points): 49 s on 4 vCPUs (Intel Xeon).", "r²SCAN single point with independent-particle optics (8 atoms, 5×5×5 k-mesh, 1 k-point for the optics, 14 empty bands): 27 s on 4 vCPUs (Intel Xeon).", "Together these used 12 vCPU-minutes."]}}